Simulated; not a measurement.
{"formula": "CaTaO2N", "space_group": "Pmc2_1", "property": "the gap in a hybrid that is tuned to an exact condition in this crystal", "method": {"name": "an optimally tuned hybrid, starting from the crystal as relaxed in r²SCAN", "program": "Our DFT code; Quantum ESPRESSO 7.5 and the patched development version 8.0dev_s227 for the tuning; Wannier90 4.0.3", "run_in": "an optimally tuned hybrid with spin–orbit coupling", "in_general": "It is a PBE-based variant of Wing et al.'s hybrid (arXiv:2012.03278). Exact exchange has a share 1/ε∞ at long range. At short range it is tuned until removing an electron from a valence Wannier function costs its level's depth. Elements beyond Ni bring spin–orbit coupling. On 16 simple solids' measured cells, ours missed measured gaps by 0.13 eV on average, 0.4 at worst, allowing for omitted zero-point motion. Quantum ESPRESSO gives the energies, Wannier90 the function, pydefect the images' term and our DFT code the bands. Our own scripts find the share and the function's level and spread, and take spin–orbit coupling and off-mesh edges from a simpler hybrid.", "caveats": ["With r²SCAN's permittivity in place of a hybrid's, this version's gaps lay 0.1 eV under the published method's on average in 16 solids, and 0.3 eV under at most.", "The real crystal has O and N mixed. This is an ordered model of it."]}, "notes": ["The crystal as relaxed in r²SCAN was calculated, with no atom moved, in a hybrid based on PBE whose share of exact exchange changes smoothly with the distance between electrons, from one value to another, and is half-way at 1.3 Å. That distance, set by a range parameter of 0.2 per bohr, is held fixed. Quantum ESPRESSO and Wannier90 tuned the share, and our DFT code gave the bands.", "None of the solids behind this hybrid's stated error has an element beyond Ba, so its error here may be larger."], "values": {"band_gap_by_the_optimally_tuned_hybrid_in_eV": 2.8, "excess_of_the_least_direct_gap_over_the_band_gap_by_the_optimally_tuned_hybrid_in_eV": 0.06, "tuned_share_of_exact_exchange_at_short_range_in_%": 18.1, "spread_of_the_Wannier_function_that_it's_tuned_on_in_Å²": 1.88}, "structure": {"cell": {"a": 7.788, "b": 5.559, "c": 5.667}, "sites": [["Ca", "2a", 0, 0.2352, 0], ["Ca", "2b", 0.5, 0.2565, 0.0825], ["Ta", "4c", 0.2543, 0.2645, 0.5469], ["O", "2a", 0, 0.329, 0.5475], ["O", "2b", 0.5, 0.1531, 0.5026], ["O", "4c", 0.2034, 0.0378, 0.2348], ["N", "4c", 0.2953, 0.4643, 0.8154]], "relaxed_in": "r²SCAN", "starting_structure": "a calculated one from the Materials Project"}, "notes_on_the_results": {"notes": ["At long range the share is 16.4%, the inverse of the electronic permittivity, which by perturbation theory in r²SCAN is 6.09, the mean of the principal values 5.13, 5.93 and 7.22.", "The share at short range was tuned on a Wannier function of the topmost isolated valence bands (9 per formula unit). Of the functions nearest to N, which make up 89% of the levels near the valence top, it had the highest mean level in a first trial. Its centre is at N, and its spread is 1.88 Å².", "In exact theory, taking an electron out of the highest filled level costs just that level's depth. A solid's bands are too spread out to show whether a hybrid obeys this, so it is asked of the function. In a cell of 80 atoms, with 0.35 eV added for the hole's periodic images, taking the electron out cost within 0.01 eV of the depth at a share of 18%, and 0.23 eV less than the depth at a share of 27%. A straight line through those gives the tuned share, 18.1%. An error of a tenth in the images' term would move that by 1.3 points.", "Band gap in the tuned hybrid, with spin–orbit coupling: 2.80 eV, indirect, from a point near k = (0.5, 0.08, 0) to a point near k = (0.04, 0, 0). The least direct gap is 2.86 eV, at a point near k = (0.04, 0, 0). Without the coupling the band gap is 2.84 eV. The change that the coupling makes was found on a coarser k-mesh. Here k is in the reciprocal axes of the conventional cell."]}, "run_times": {"this_calculation": ["Our DFT code, r²SCAN DFPT permittivity and Born charges with their ground state (20 atoms, 72 k-points, further k-points of its own for the field's response): 60 s on 16 vCPUs (AMD EPYC).", "pydefect, image-charge correction: 2 s on 4 vCPUs (AMD EPYC).", "Our DFT code, PBE-based global hybrid single point with band energies, 2 runs (20 atoms): 39 s (32 k-points, bands at 1 k-point) and 1.9 min (36 k-points, bands at 4 k-points) on 16 vCPUs.", "Our DFT code, range-separated hybrid single point, 2 runs (20 atoms): 49 s (36 k-points) and 71 s (32 k-points) on 16 vCPUs.", "Our DFT code, r²SCAN+SOC single point with band energies (20 atoms, 24 k-points, with a search for the band edges over many further k-points): 29 s on 16 vCPUs (AMD EPYC).", "Our DFT code, PBE-based global hybrid+SOC single point with band energies (20 atoms, 36 k-points, bands at 3 k-points): 3.8 min on 32 vCPUs (AMD EPYC)."]}}